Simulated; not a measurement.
{"formula": "Rb2NaHoF6", "space_group": "I4/m", "property": "electric field gradients and quadrupole couplings", "method": {"name": "r²SCAN", "program": "our DFT code", "known_error": "In our tests on 74 crystals, 83 quadrupole couplings of various elements lay typically 10% from the measured ones, and within 25% four times in five, though small ones can be far off."}, "notes": ["The gradients are for atoms at rest. Vzz is the tensor's principal value of largest size. A coupling is the size of eQVzz/h, for the isotope's tabulated quadrupole moment Q (Stone, IAEA, INDC(NDS)-0833, 2021). A site's number counts its element's sites in the structure's order.", "Any hyperfine field from the 4f moments of Ho is left out.", "The remaining notes are on the crystal's structure and ground state.", "Ho is calculated as trivalent, with its 4f electrons held in the core, so their moment and levels are left out. Its PAW file is pslibrary's, regenerated with an added f projector that was set by agreement with VASP.", "The gap in r²SCAN is usually too narrow, but the 4f levels that are left out, above all Pr's and Tb's, can really lie inside a wide gap, and make the real one narrower still."], "structure": {"cell": {"a": 6.21, "c": 8.842}, "sites": [["Rb", "4d", 0, 0.5, 0.25], ["Na", "2a", 0, 0, 0], ["Ho", "2b", 0, 0, 0.5], ["F", "4e", 0, 0, 0.2569], ["F", "8h", 0.2311, 0.2824, 0]], "relaxed_in": "r²SCAN", "starting_structure": "a calculated one from the Materials Project"}, "values": {"sites": {"Rb": {"Vzz_1e21_V_per_m2": -0.97, "asymmetry": 0.0, "isotope": "87Rb", "quadrupole_coupling_size_MHz": 3.14, "highest_NQR_line_MHz": 1.57}, "Na": {"Vzz_1e21_V_per_m2": 0.046, "asymmetry": 0.0, "Vzz_axis": "along c (towards a neighbouring F)", "isotope": "23Na", "quadrupole_coupling_size_MHz": 0.116, "highest_NQR_line_MHz": 0.058}, "Ho": {"Vzz_1e21_V_per_m2": null}, "F1": {"Vzz_1e21_V_per_m2": 0.25, "asymmetry": 0.0}, "F2": {"Vzz_1e21_V_per_m2": 0.32, "asymmetry": 0.35}}}, "ground_state": {"method": "r²SCAN", "program": "our DFT code", "energy_above_hull_meV_per_atom": 0, "magnetic_order_without_4f_moments": "none"}, "notes_on_the_results": {"notes": ["In 10²¹ V/m², Vzz comes out as +0.32 (asymmetry 0.00) at Ho. That isn't given as a value, since the 4f electrons are frozen as a round shell, which leaves out their own gradient."]}, "run_times": {"this_property": ["Our DFT code, r²SCAN single point with electric field gradients (10 atoms, 6×6×6 k-mesh): 10 s on 4 vCPUs (AMD EPYC)."]}}